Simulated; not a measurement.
{"material": "amorphous SiO₂/largely crystalline HfO₂ with an oxide layer of 50% Al and 50% Dy, at 3.6×10¹⁴ cations/cm²", "family": "thinner and thicker dipole layers between amorphous silica and largely crystalline hafnia", "design": {"dopant": "Al", "codopant": "Dy", "share": 50, "cations": 4}, "added_cations_1e14_per_cm2": {"Al": 1.81, "Dy": 1.81}, "method": "Learned potentials made this structure. NEP89 quenched the two films, and PET-MAD relaxed them, and then, with every mass set to 25 u, melted the middle of the stack at 5000 K, held it at 3200 K for 4.5 ps, cooled it to 1400 K in 9 ps and then to 100 K, and relaxed it. r²SCAN in our DFT code at 500 eV (PAW, Γ point, dipole correction) then relaxed it for up to 12 steps, towards 0.12 eV/Å. Atoms tagged 0 stayed where the potentials put them, and those tagged 2 moved as one body. The undoped stacks' and crystalline oxides' values were calculated beforehand in our DFT code, with the same PAW files. A threshold shift is the vacuum step of a blank, which is the same stack with a layer of HfO₂, less this stack's. The learned potential is poor for open 4f shells, so it melted Y in place of Dy, and only the DFT relaxation tells the two apart. There Dy is trivalent, with its 4f electrons held in the core, so their levels are left out of the gap. The blank's layer has as many cations as this one. What HSE06 adds to the blank is taken from a blank with eight. No cell was tested for whether bonds still join the silica to the hafnia.", "check_against_measurements": "At this dose the method failed its check. With La, Al and Y, mean shifts from the blank were 0.165 V off, where predicting no shift gives 0.166, though the three came out in the measured order. From the stack with no layer, which wasn't the check's zero, they were 0.05 V off. The measured values were interpolated or scaled from other doses, and the other elements and quantities are unchecked at this one. Measured with Al alone, in other stacks: +40 mV for each 10¹⁴/cm² (Suarez-Segovia et al., IEEE Electron Device Letters), and +0.12 V for 0.56 nm of its oxide (Zheng et al., IEEE Transactions on Electron Devices, 2022). Measured with Dy alone, in other stacks: about −0.25 V from a 1 nm cap, of which an unknown share reached the interface (Van Elshocht et al., Journal of Vacuum Science and Technology B 27, 209, 2009).", "limits": "There is no silicon channel, gate metal or fixed charge, and the layer was put at the interface by hand. The potentials have no explicit long-range electrostatics. PET-MAD's energies favour large dipoles more than r²SCAN's do, so it probably exaggerates differences between layers. The slab's free faces can set its gap. The melt's height is fixed by an assumed volume for each oxide, which the added thickness mostly repeats.", "note": "This is one small glass. Its step scatters from glass to glass by 0.6 to 1.2 V, depending on the layer, so only the mean of many is a prediction. A state's shares are as our DFT code divides it among the atoms, and another division would give other shares.", "caution": "Some of these results are doubtful; see the notes after them.", "zero_of_the_shifts": "The blank only adds HfO₂ to HfO₂, which should shift nothing, yet its vacuum step lies 0.21 ± 0.05 V from that of the stack with no layer, for an unknown cause. So the zero of these shifts is unsure by about that much, and those from the blank were mostly more negative than the measured ones. This layer's mean shift is negative from the blank and positive from the stack with no layer, so the calculation doesn't show which way it moves a threshold.", "threshold_shift_of_all_cells_V": {"mean": -0.112, "standard_error": 0.088, "cells": 124, "mean_from_the_stack_with_no_layer": 0.103}, "r2SCAN": {"vacuum_step_hafnia_less_silica_eV": -1.069, "slab_gap_eV": 4.054, "highest_filled_state_shares": {"O": 0.96, "Si": 0.0, "Hf": 0.04, "Al": 0.0, "Dy": 0.0}, "lowest_empty_state_shares": {"O": 0.48, "Si": 0.01, "Hf": 0.48, "Al": 0.01, "Dy": 0.02}, "threshold_shift_V": 0.391, "largest_force_left_eV_per_angstrom": 0.108, "dopants": {"Al": {"effective_coordination_number": 4.35, "oxygen_bond_angstrom": 1.802, "share_of_its_oxygens_on_Si": 0.71, "share_of_its_oxygens_on_Hf": 0.29}, "Dy": {"effective_coordination_number": 6.17, "oxygen_bond_angstrom": 2.355, "share_of_its_oxygens_on_Si": 0.36, "share_of_its_oxygens_on_Hf": 0.79}}, "Si_O_Si_bridges": 42, "oxygens_on_one_Si": 12, "O_O_bonds": 0}, "structure_from_the_learned_potentials": {"cell_angstrom": [10.5, 10.5, 27.0], "elements": "O Si O Si O O O O O O Si O Si O O O O Si O Si O O O Si O O Si O O O O Si Si Si O O Si O Si O O O O O O O Si Si Si O Si O Si Si O Si O O O O Si O Si Si O O O O O O Si O O Hf O O O O O O O Hf O O Hf O O Hf Hf Hf Hf O O O O O Hf O O O O O Hf O Hf Hf Hf O Hf O Hf Hf O O O Hf O Hf Hf O O O O Hf O O O O O O Hf O O Hf O O Hf O O Hf Hf O O O Al O O O Al Dy Dy O O O", "tags": "1000110001011011010110111001100111110001110011100010011110000100000001001121121222111222111222112121122121211221121121122122122221122211211222111111111111", "positions_angstrom": [[4.744, 10.414, 14.053], [8.499, 0.38, 6.346], [6.005, 5.307, 7.938], [9.253, 5.872, 6.881], [8.545, 9.356, 13.684], [6.363, 3.753, 10.22], [2.183, 1.842, 8.127], [8.112, 10.235, 7.789], [0.698, 2.908, 6.207], [6.853, 1.148, 9.516], [9.8, 2.844, 7.054], [10.1, 6.933, 10.883], [1.053, 2.174, 9.231], [5.594, 0.103, 7.32], [5.721, 1.142, 11.848], [8.237, 0.142, 11.56], [1.512, 9.627, 7.796], [7.19, 1.275, 11.082], [10.091, 1.973, 8.39], [8.898, 6.557, 9.836], [4.123, 4.05, 9.203], [7.318, 10.379, 5.334], [8.083, 2.594, 11.474], [2.906, 4.468, 10.144], [6.648, 4.477, 12.584], [7.854, 5.862, 6.049], [1.434, 7.113, 6.032], [1.396, 2.486, 12.856], [2.832, 8.542, 9.755], [1.994, 0.681, 5.766], [9.397, 4.352, 7.42], [6.231, 8.109, 10.62], [1.399, 1.116, 12.072], [4.438, 0.978, 12.858], [6.449, 1.98, 16.856], [4.976, 7.09, 10.434], [5.011, 2.874, 6.131], [5.503, 6.865, 5.831], [4.252, 7.87, 5.839], [6.101, 9.221, 9.463], [3.089, 7.457, 12.241], [1.091, 1.166, 10.482], [9.069, 6.907, 8.145], [4.816, 9.271, 5.123], [0.242, 0.074, 12.638], [1.533, 3.641, 9.823], [7.561, 4.11, 11.257], [2.5, 8.381, 8.187], [2.096, 2.129, 6.522], [8.59, 2.023, 6.324], [3.38, 7.311, 10.646], [5.71, 4.23, 5.55], [5.738, 3.947, 8.815], [10.397, 6.445, 12.452], [8.546, 5.013, 10.342], [9.131, 0.173, 12.92], [1.154, 5.46, 12.518], [1.685, 7.072, 7.651], [0.053, 6.23, 5.913], [9.991, 10.393, 6.04], [1.025, 9.971, 6.266], [8.741, 1.394, 13.928], [6.66, 10.376, 8.502], [6.28, 5.552, 6.337], [3.852, 8.416, 7.306], [5.303, 1.534, 5.249], [3.381, 3.003, 6.097], [5.571, 2.79, 7.676], [1.128, 8.597, 5.437], [9.385, 10.027, 16.154], [5.718, 0.02, 5.697], [2.946, 6.941, 5.346], [1.304, 4.889, 18.114], [6.428, 8.843, 14.085], [6.631, 9.188, 20.057], [2.999, 4.54, 16.154], [7.602, 7.382, 10.305], [6.628, 3.942, 20.058], [6.302, 5.213, 15.965], [8.381, 3.615, 21.869], [8.381, 8.867, 21.87], [4.879, 5.056, 20.352], [3.371, 9.642, 16.137], [3.75, 2.062, 16.563], [10.112, 3.658, 17.381], [10.13, 9.19, 20.054], [1.387, 1.173, 21.817], [8.379, 10.304, 20.344], [8.234, 5.399, 14.881], [3.028, 3.458, 17.855], [4.443, 6.042, 15.651], [10.133, 1.215, 19.863], [4.881, 1.173, 21.816], [3.127, 3.943, 20.059], [4.861, 4.39, 18.185], [1.307, 2.35, 17.507], [4.881, 10.303, 20.345], [1.424, 0.688, 15.177], [1.378, 3.613, 21.877], [9.441, 1.746, 17.242], [4.308, 2.485, 13.478], [6.63, 6.466, 19.867], [3.129, 7.719, 21.449], [7.651, 7.384, 14.902], [3.129, 2.466, 21.444], [1.353, 6.077, 16.265], [10.13, 2.469, 21.445], [4.891, 7.796, 14.833], [8.122, 1.262, 15.797], [1.375, 8.866, 21.871], [1.38, 5.054, 20.351], [9.608, 8.252, 15.113], [4.286, 5.18, 13.84], [3.132, 1.22, 19.857], [9.104, 5.654, 13.124], [3.14, 8.767, 17.887], [4.876, 3.613, 21.873], [4.917, 0.465, 16.394], [0.572, 0.467, 16.888], [10.133, 3.938, 20.058], [8.373, 1.176, 21.814], [1.512, 9.867, 18.246], [1.386, 6.426, 21.821], [1.379, 10.306, 20.344], [9.697, 6.322, 15.961], [3.134, 6.469, 19.864], [3.128, 9.194, 20.062], [10.129, 6.465, 19.867], [8.382, 6.425, 21.822], [0.196, 7.751, 13.448], [6.701, 3.879, 17.478], [6.628, 1.216, 19.858], [4.881, 8.863, 21.87], [6.631, 7.717, 21.449], [3.221, 6.936, 17.11], [8.426, 4.553, 18.226], [10.13, 7.722, 21.446], [2.455, 6.555, 14.626], [6.164, 8.648, 12.141], [6.628, 2.468, 21.442], [8.382, 5.055, 20.349], [4.88, 6.423, 21.826], [8.309, 3.574, 15.864], [4.774, 9.982, 18.162], [4.924, 4.001, 12.74], [0.995, 8.211, 16.015], [2.944, 0.433, 12.32], [2.586, 6.048, 10.023], [2.791, 5.815, 12.963], [2.512, 8.805, 14.273], [2.092, 2.742, 14.832], [3.519, 4.432, 11.691], [0.496, 4.207, 15.658], [6.713, 10.26, 15.614]]}, "structure_after_r2SCAN": {"cell_angstrom": [10.5, 10.5, 27.0], "elements": "O Si O Si O O O O O O Si O Si O O O O Si O Si O O O Si O O Si O O O O Si Si Si O O Si O Si O O O O O O O Si Si Si O Si O Si Si O Si O O O O Si O Si Si O O O O O O Si O O Hf O O O O O O O Hf O O Hf O O Hf Hf Hf Hf O O O O O Hf O O O O O Hf O Hf Hf Hf O Hf O Hf Hf O O O Hf O Hf Hf O O O O Hf O O O O O O Hf O O Hf O O Hf O O Hf Hf O O O Al O O O Al Dy Dy O O O", "tags": "1000110001011011010110111001100111110001110011100010011110000100000001001121121222111222111222112121122121211221121121122122122221122211211222111111111111", "positions_angstrom": [[4.847, 10.295, 13.982], [8.499, 0.38, 6.346], [6.005, 5.307, 7.938], [9.253, 5.872, 6.881], [8.7, 9.129, 13.475], [6.34, 3.775, 10.251], [2.183, 1.842, 8.127], [8.112, 10.235, 7.789], [0.698, 2.908, 6.207], [6.853, 1.147, 9.492], [9.8, 2.844, 7.054], [10.215, 6.814, 10.776], [1.055, 2.142, 9.228], [5.594, 0.103, 7.32], [5.923, 1.04, 11.862], [8.416, 0.043, 11.376], [1.512, 9.627, 7.796], [7.335, 1.189, 11.022], [10.091, 1.973, 8.39], [8.947, 6.514, 9.8], [4.115, 4.006, 9.144], [7.318, 10.379, 5.334], [8.208, 2.534, 11.324], [2.925, 4.411, 10.118], [6.821, 4.34, 12.591], [7.854, 5.862, 6.049], [1.434, 7.113, 6.032], [1.501, 2.305, 12.776], [2.866, 8.503, 9.75], [1.994, 0.681, 5.766], [9.397, 4.352, 7.42], [6.284, 8.05, 10.556], [1.541, 0.949, 11.976], [4.578, 0.852, 12.778], [6.65, 1.763, 16.683], [5.047, 7.025, 10.314], [5.011, 2.874, 6.131], [5.503, 6.865, 5.831], [4.252, 7.87, 5.839], [6.159, 9.172, 9.416], [3.232, 7.356, 12.181], [1.159, 1.066, 10.407], [9.069, 6.907, 8.145], [4.816, 9.271, 5.123], [0.409, -0.147, 12.501], [1.533, 3.6, 9.837], [7.653, 4.042, 11.193], [2.5, 8.381, 8.187], [2.096, 2.129, 6.522], [8.59, 2.023, 6.324], [3.461, 7.247, 10.578], [5.71, 4.23, 5.55], [5.738, 3.947, 8.815], [10.56, 6.274, 12.311], [8.57, 4.958, 10.225], [9.293, -0.041, 12.749], [1.331, 5.317, 12.364], [1.685, 7.072, 7.651], [0.053, 6.23, 5.913], [9.991, 10.393, 6.04], [1.025, 9.971, 6.266], [8.904, 1.18, 13.752], [6.66, 10.376, 8.502], [6.28, 5.552, 6.337], [3.852, 8.416, 7.306], [5.303, 1.534, 5.249], [3.381, 3.003, 6.097], [5.571, 2.79, 7.676], [1.128, 8.597, 5.437], [9.561, 9.813, 15.964], [5.718, 0.02, 5.697], [2.946, 6.941, 5.346], [1.516, 4.639, 17.942], [6.587, 8.632, 13.981], [6.869, 8.948, 19.866], [3.194, 4.328, 15.98], [7.695, 7.341, 10.346], [6.866, 3.702, 19.867], [6.504, 5.014, 15.817], [8.619, 3.375, 21.678], [8.619, 8.627, 21.679], [5.117, 4.816, 20.161], [3.55, 9.426, 16.02], [3.977, 1.848, 16.405], [10.337, 3.417, 17.206], [10.368, 8.95, 19.862], [1.625, 0.933, 21.626], [8.617, 10.064, 20.152], [8.387, 5.169, 14.698], [3.25, 3.237, 17.676], [4.633, 5.841, 15.552], [10.371, 0.975, 19.671], [5.119, 0.933, 21.625], [3.365, 3.703, 19.868], [5.077, 4.185, 17.988], [1.54, 2.11, 17.231], [5.119, 10.063, 20.153], [1.642, 0.402, 14.975], [1.616, 3.373, 21.686], [9.673, 1.51, 17.038], [4.414, 2.369, 13.372], [6.868, 6.226, 19.676], [3.367, 7.479, 21.257], [7.814, 7.156, 14.705], [3.367, 2.226, 21.253], [1.514, 5.877, 16.109], [10.368, 2.229, 21.254], [5.066, 7.619, 14.76], [8.316, 1.059, 15.629], [1.613, 8.626, 21.68], [1.618, 4.814, 20.16], [9.759, 8.032, 14.944], [4.475, 5.078, 13.716], [3.37, 0.98, 19.665], [9.277, 5.451, 12.944], [3.368, 8.546, 17.744], [5.114, 3.373, 21.681], [5.11, 0.245, 16.231], [0.781, 0.197, 16.685], [10.371, 3.698, 19.867], [8.611, 0.936, 21.623], [1.735, 9.653, 18.074], [1.624, 6.186, 21.629], [1.617, 10.066, 20.152], [9.861, 6.101, 15.77], [3.372, 6.229, 19.673], [3.366, 8.954, 19.871], [10.367, 6.225, 19.676], [8.62, 6.185, 21.631], [0.361, 7.566, 13.307], [6.919, 3.657, 17.298], [6.866, 0.976, 19.667], [5.119, 8.623, 21.679], [6.869, 7.477, 21.258], [3.377, 6.72, 16.966], [8.654, 4.316, 18.037], [10.368, 7.482, 21.255], [2.61, 6.389, 14.513], [6.177, 8.603, 12.058], [6.866, 2.228, 21.251], [8.62, 4.815, 20.158], [5.118, 6.183, 21.635], [8.494, 3.339, 15.676], [5.017, 9.74, 17.992], [5.063, 3.874, 12.63], [1.132, 8.02, 15.871], [3.115, 0.318, 12.166], [2.643, 5.995, 9.974], [2.953, 5.689, 12.871], [2.648, 8.661, 14.164], [2.274, 2.522, 14.728], [3.633, 4.337, 11.618], [0.688, 4.002, 15.491], [6.905, 10.043, 15.446]]}, "notes_on_the_results": {"known_limit": "Where our DFT code holds a lanthanide's 4f shell in the core, it uses pslibrary's PAW files with an added f projector. That projector was set by agreement with VASP, so a repeat in VASP isn't wholly independent. "}, "run_times": ["melt and quench of 2 cells with the learned potential PET-MAD, 64 runs (154 atoms): 1,965 to 4,939 s each on 4 vCPUs (AMD EPYC, Intel Xeon).", "r²SCAN relaxation in our DFT code, 126 runs (154 atoms): 100 to 594 s each on 16 vCPUs (AMD EPYC, Intel Xeon).", "HSE06 single point in our DFT code, 4 runs (154 atoms): 413 to 609 s each on 16 vCPUs (AMD EPYC)."]}